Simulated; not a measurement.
{"formula": "Sr2TmTaO6", "space_group": "P2_1/c", "property": "orbital make-up of the electronic states", "method": {"name": "r²SCAN, with Löwdin's projections of the states", "program": "our DFT code", "known_error": "In our tests on 61 crystals, our DFT code and VASP agreed within 0.05 eV on a centre and 1 point on a share nine times in ten, but another choice of orbitals often changes a share by 10 to 60% of itself, and typically moves a centre by 0.1 eV, or by 0.3 for an early metal's d and 0.7 for a metal's p."}, "notes": ["Our DFT code projects the states on free atoms' orbitals, made orthogonal by Löwdin's method, and our own script averages over energy, so counts and shares are approximate.", "A shell's centre is the mean energy of the middle 80% of its filled states, over all its element's atoms, and its marks are the means around their 10% and 90% points. Its count includes its share of the bonds, so a formally empty shell has one too.", "What a shell has below the lowest energy that is counted, as in the 2s bands of N, O and F, is left out, so its count can be short.", "Energies are from the valence-band top, and states are counted down to −12 eV. A shell may have gaps between its marks, so its centre is a mean and needn't be a level. Weight in a distant band can pull a mark far out, and the centre too.", "The shares of the highest filled and the lowest empty state are means over any states that are degenerate with them. Those within 0.3 eV can differ, since a flatter band nearby can outweigh that state.", "The rest of the states lies in shells that aren't named, such as most elements' outer s, or in no orbital, as between the atoms. Most metals' empty p shells aren't projected on, so their neighbours' counts and shares take in part of that weight.", "The empty d shell of Sr is projected on for the shares, and not for the counts.", "The d shells of Sr and Tm are wide enough to take in part of the neighbours' states, so their weight in the filled states can be too high.", "These states are calculated without spin–orbit coupling, which would split Ta 5d.", "The remaining notes are on the crystal's structure and ground state.", "Tm is calculated as trivalent, with its 4f electrons held in the core, so their moment and levels are left out. Its PAW file is pslibrary's, regenerated with an added f projector that was set by agreement with VASP.", "Tm's empty 4f level may really lie below the conduction band, and narrow the gap.", "The gap in r²SCAN is usually too narrow, unless a real 4f level lies inside it.", "The ground state's values with spin–orbit coupling are our DFT code's without it, plus the changes that VASP finds in r²SCAN, since our DFT code can't add it with our PAW files that hold 4f electrons in the core."], "caution": "The crystal's structure or ground state is in some doubt; see the notes after the results.", "structure": {"cell": {"a": 5.78, "b": 5.832, "c": 10.015, "beta": 125.1}, "sites": [["Sr", "4e", 0.2569, 0.0323, 0.7498], ["Tm", "2a", 0, 0, 0], ["Ta", "2d", 0.5, 0, 0.5], ["O", "4e", 0.188, 0.0195, 0.263], ["O", "4e", 0.2655, 0.7021, 0.0384], ["O", "4e", 0.3409, 0.2262, 0.0409]], "relaxed_in": "r²SCAN", "starting_structure": "a measured one from the Crystallography Open Database"}, "values": {"filled_shells": {"Tm 5d": {"electrons_per_atom": 1.3, "centre_eV": -2.24, "lower_mark_eV": -3.6, "upper_mark_eV": -0.8}, "Ta 5d": {"electrons_per_atom": 2.4, "centre_eV": -3.11, "lower_mark_eV": -3.7, "upper_mark_eV": -2.3}, "O 2p": {"electrons_per_atom": 5.1, "centre_eV": -1.58, "lower_mark_eV": -3.4, "upper_mark_eV": -0.3}}, "shares_within_0.3_eV_of_the_valence_band_top_percent": {"O 2p": 95, "Sr 4d": 2, "the rest": 2}, "shares_within_0.3_eV_of_the_conduction_band_bottom_percent": {"Ta 5d": 61, "Tm 5d": 22, "O 2p": 8, "Sr 4d": 7, "the rest": 2}, "shares_of_the_highest_filled_state_percent": {"O 2p": 97, "Sr 4d": 1, "the rest": 3}, "shares_of_the_lowest_empty_state_percent": {"Ta 5d": 59, "Tm 5d": 26, "Sr 4d": 7, "O 2p": 7, "the rest": 2}}, "ground_state": {"method": "r²SCAN", "program": "our DFT code", "energy_above_hull_meV_per_atom": 0, "magnetic_order_without_4f_moments": "none"}, "notes_on_the_results": {"notes": ["The remaining notes are on the crystal's structure and ground state.", "Learned potentials relaxed some other structures of this formula and put them higher, and DFT didn't calculate them, so one may still be lower."]}, "run_times": {"this_property": ["Our DFT code, r²SCAN single point with density of states, 2 runs (20 atoms, 75 k-points, 700-point k-mesh for the density of states): 37 to 50 s each on 16 vCPUs (AMD EPYC).", "Of these, the runs added for the analysis of the shells (methods run: r²SCAN) used 13 vCPU-minutes.", "Of these, the runs added for the analysis of the band edges (methods run: r²SCAN) used 9.9 vCPU-minutes.", "A calculation may also rest on runs that weren't added for it."]}}